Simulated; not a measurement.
{"formula": "Ta4Ir5", "space_group": "I4/mmm", "property": "Bader charges", "method": {"name": "r²SCAN, with Bader's analysis of the density", "program": "our DFT code", "known_error": "In our tests on over 100 crystals, our DFT code's and VASP's mean charges of an element differed by 0.01 e in the median, and by about 0.3 e at most, in perchlorates, where our DFT code's match a calculation with all the electrons."}, "notes": ["Sites are numbered by element in the order of the structure's list, and are given only where an element's atoms differ by 0.05 e or more.", "A Bader charge is not an oxidation state: in a salt it's usually smaller, and in an alloy it also counts how the atoms share the space.", "Our own script averages the atoms' charges, and gives any maximum of the density on a bond between two like atoms of a non-metal or metalloid to those atoms.", "Electrons between the atoms, as in an electride, count as an atom's unless the density has a maximum there.", "The values leave out spin–orbit coupling."], "values": {"mean_charges_e": {"Ta": 1.19, "Ir": -0.95}, "charges_of_unlike_sites_e": {"Ir1": -0.7, "Ir2": -1.02}, "mean_basin_volumes_Å3": {"Ta": 13.7, "Ir": 17.4}}, "structure": {"cell": {"a": 8.499, "c": 3.929}, "sites": [["Ta", "8i", 0.3146, 0, 0], ["Ir", "2a", 0, 0, 0], ["Ir", "8h", 0.3351, 0.3351, 0]], "relaxed_in": "r²SCAN", "starting_structure": "a calculated one from the Alexandria database"}, "ground_state": {"method": "r²SCAN", "program": "our DFT code", "energy_above_hull_meV_per_atom": 34, "magnetic_order": "none"}, "run_times": {"this_property": ["Our DFT code, r²SCAN single point with Bader charges (9 atoms, 648 k-points): 29 s on 4 vCPUs (AMD EPYC)."]}}